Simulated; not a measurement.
{"formula": "BiFeO3", "space_group": "R3m", "property": "dielectric response", "method": {"name": "PBEsol+U (U = 3.5 eV on Fe) perturbation theory, at 0 K, in its magnetic order", "program": "dft", "known_error": "In our tests of PBEsol on magnetic insulators, nearly all with a U, the electronic permittivity was typically 17% above the measured one (17 crystals, whose mean errors ran from 5 to 40%), and the static one typically 15% off, mostly too high, and at worst by about 43% (19, many measured at room temperature)."}, "notes": ["The indices and the reflectance, at normal incidence, hold well below the gap and above the vibrations, and the polarisability is by Clausius and Mossotti's relation. A single permittivity is a mean over directions, and the single index and the reflectance follow from the mean electronic permittivity. The principal indices are listed lowest first, and the birefringence is their spread.", "Tensors have x along a and y in the plane of a and b, and a Born tensor is that of the atom at its site's listed position, with a row for each direction of the field.", "The listed frequencies are harmonic, at Γ and transverse, with each degenerate set given once. Stability away from Γ wasn't calculated.", "The static permittivity is for a cell that keeps its shape, so it leaves out any part from a piezoelectric strain.", "The values leave out spin–orbit coupling.", "The remaining notes are on the crystal's structure and ground state.", "A real form can lie above another if it is made at high pressure or temperature. DFT can also misrank two forms, as r²SCAN puts rutile above anatase, and hcp Co above bcc.", "In our tests on oxides, the gap in r²SCAN with a U missed measured ones by 0.5 eV on average, and was about as often too wide as too narrow.", "r²SCAN+U can choose the wrong magnetic order, or give one to a crystal that really has none."], "structure": {"cell": {"a": 5.626, "c": 7.113}, "sites": [["Bi", "3a", 0, 0, 0], ["Fe", "3a", 0, 0, 0.4245], ["O", "9b", 0.1575, 0.8425, 0.2181]], "relaxed_in": "r²SCAN+U (U = 2.5 eV on Fe)", "starting_structure": "a calculated one from the Materials Project"}, "values": {"static_permittivity": 32.8, "electronic_permittivity": 7.54, "ionic_permittivity": 25.2, "refractive_index": 2.75, "principal_refractive_indices": [2.638, 2.798, 2.798], "birefringence": 0.159, "reflectance_below_the_gap": 0.217, "electronic_polarisability_Å3_per_formula_unit": 10.5, "static_permittivity_tensor": [[41.0, 0, 0], [0, 41.0, 0], [0, 0, 16.3]], "electronic_permittivity_tensor": [[7.83, 0, 0], [0, 7.83, 0], [0, 0, 6.96]], "born_charges_e": [{"site": "Bi", "mean": 4.25, "tensor": [[4.37, 0, 0], [0, 4.37, 0], [0, 0, 4.01]]}, {"site": "Fe", "mean": 4.0, "tensor": [[4.19, 0, 0], [0, 4.19, 0], [0, 0, 3.63]]}, {"site": "O", "mean": -2.75, "tensor": [[-3.23, 0.65, 0.14], [0.65, -2.48, -0.08], [0.3, -0.17, -2.55]]}], "infrared_active_frequencies_cm-1": [121, 195, 242, 353, 397, 524, 604], "permittivity_that_each_adds": [13.7, 0.03, 6.36, 3.02, 0.95, 1.18, 0.06], "other_optical_frequencies_cm-1": [141], "highest_polar_longitudinal_frequency_cm-1": 623}, "measured": ["Measured on BiFeO3 (rhombohedral R3c): highest zone-centre phonon 525 cm⁻¹ (bulk sample, E mode, Raman spectroscopy).", "Measured on BiFeO3 (R3c): refractive index 2.6 (film, at 635 nm, transmission).", "Measured on BiFeO3 (R3c): refractive index 3.22 (at 600 nm, 298 K, polycrystalline film, spectroscopic ellipsometry).", "Measured on BiFeO3 (perovskite, R3c): refractive index 3.22 (at 600 nm, polycrystalline film with some voids, graded-index fit, spectroscopic ellipsometry).", "Measured on FeBiO3 (R3c): size of the birefringence 0.34 (at 550 nm, optically negative, 297 K, retardation measured on an oblique cut).", "Measured on BiFeO3 (R3c): static permittivity 30 (298 K, at 1 MHz).", "Measured on BiFeO3 (rhombohedrally distorted perovskite, R3c): static permittivity 42 (single crystal, 80 K, millimetre-wave transmission spectroscopy).", "Measured on BiFeO3 (R3c): static permittivity 30 (intrinsic, GHz range, approximate)."], "ground_state": {"method": "r²SCAN+U", "program": "dft", "energy_above_hull_meV_per_atom": 23, "magnetic_order": "antiferromagnetic"}, "notes_on_the_results": {"notes": ["Perturbation theory here doesn't take r²SCAN+U with spin, so the crystal was relaxed again in PBEsol+U, with a U of 3.5 eV on Fe. These results are for that crystal, and the structure that is given is the one from which it began. The new cell is 1.5% smaller, and its gap on the k-mesh is 2.04 eV.", "Of the 25.2 that the ions add to the mean permittivity, 13.7 comes from the vibration at 121 cm⁻¹ (kinetic energy 49% O, 30% Bi and 21% Fe), 6.36 from that at 242 cm⁻¹ (53% Fe and 45% O) and 3.02 from that at 353 cm⁻¹ (79% O and 16% Fe). The polar vibrations' mean frequency, weighted by what each adds and taken over inverse squares, is 153 cm⁻¹.", "The lowest optical vibration's kinetic energy is 49% O, 30% Bi and 21% Fe, and the highest one's 97% O.", "The remaining notes are on the crystal's structure and ground state.", "Another structure of this formula, a measured one (COD 2102909) in space group R3c, lies 20 meV per atom below the crystal."]}, "run_times": {"this_property": ["PBEsol+U single point, 2 runs (10 atoms, spin-polarised): 9 s (4×4×4 k-mesh) and 17 s (7×7×7 k-mesh) on 4 vCPUs (AMD EPYC).", "PBEsol+U relaxation (10 atoms, 4×4×4 k-mesh, spin-polarised, 7 steps): 24 s on 4 vCPUs (AMD EPYC).", "PBEsol+U single point with band energies, 2 runs (10 atoms, 7×7×7 k-mesh, spin-polarised): 26 s (bands at 17 k-points) and 33 s (bands at 61 k-points) on 4 vCPUs (AMD EPYC).", "PBEsol+U DFPT Γ-point phonons, permittivity and Born charges with their ground state (10 atoms, 5×5×5 k-mesh, 6×6×6 k-mesh for the field's response in a reduced basis, spin-polarised): 2.2 min on 16 vCPUs (AMD EPYC).", "Together these used 43 vCPU-minutes."]}}